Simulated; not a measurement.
{"formula": "Ag3Te2", "space_group": "Ibam", "property": "optical response and colour of a metal", "method": {"name": "r²SCAN", "program": "dft", "known_error": "In our tests on 21 metals, its reflectance near 633 nm missed the measured one by 4 percentage points in the median, but by 19 to 28 in copper, TiN and AuAl₂, and in an earlier test by 38 in VN."}, "notes": ["The spectrum is that of independent particles, without local fields or spin–orbit coupling. The free electrons' damping isn't calculated, but taken as 0.1 eV. The transitions between bands are smeared by 0.1 eV, and their lifetimes, which would smooth peaks and dips, are left out.", "A reflectance is a flat surface's at normal incidence, and the colour is that of its mirror reflection in daylight. They and ε are means over polarisations. The film is free-standing and has that mean ε, and the sunlight is AM1.5G. The sphere is far smaller than the wavelength, and a value for a range is a mean over photon energy. The dip is the lowest clear local minimum from 390 to 750 nm, and its place is only rough.", "r²SCAN puts the filled d bands of Ag too high, so any transitions from them begin too low, in a true metal by some tenths of an eV.", "The lowest plasmon is taken as the first energy at which ε₁ rises through zero with an ε₂ under 2, or under 5 if that zero is sharp. The strongest peak of energy loss can lie far higher."], "structure": {"cell": {"a": 6.985, "b": 11.641, "c": 5.927}, "sites": [["Ag", "4a", 0, 0, 0.25], ["Ag", "8j", 0.1836, 0.382, 0], ["Te", "8j", 0.2293, 0.6401, 0]], "relaxed_in": "r²SCAN", "starting_structure": "a calculated one from the Alexandria database"}, "values": {"unscreened_plasma_energy_of_free_electrons_eV": 3.47, "least_unscreened_plasma_energy_over_polarisations_eV": 1.77, "polarisation_of_plasmon_and_onset": "along c", "lowest_plasmon_eV": 1.76, "interband_onset_eV": null, "width_of_clear_window_above_plasmon_eV": 0.0, "reflectance_percent": {"450 nm": 38, "550 nm": 30, "633 nm": 21, "650 nm": 19}, "permittivity_at_633_nm": {"ε1": 6.4, "ε2": 2.5}, "dip_in_reflectance": {"wavelength_nm": 680, "reflectance_percent": 17}, "interband_ε2": {"0.5 eV": 44, "0.75 eV": 19, "1 eV": 6.3, "1.25 eV": 4.3, "1.5 eV": 4.0, "2 eV": 2.5, "3 eV": 13, "5 eV": 6.3}, "colour_CIELAB": {"L*": 61, "a*": -5, "b*": -13, "C*": 13}, "sunlight_absorbed_by_an_opaque_piece_percent": 55, "daylight_through_a_10_nm_film_percent": 56, "width_of_hyperbolic_range_eV": 0.62, "absorption_of_a_small_sphere_in_water_um2_per_um3": {"400 to 700 nm": 8.4, "700 to 1350 nm": 15}, "mean_interband_ε2_from_800_to_2500_nm": 13}, "ground_state": {"method": "r²SCAN", "program": "dft", "energy_above_hull_meV_per_atom": 31, "magnetic_order": "none"}, "notes_on_the_results": {"notes": ["The free electrons' plasma energy is 3.47 eV (1.8 along a, 3.5 along b and 4.6 along c). The plasmon is given for light polarised along c, where the crystal conducts best. With the transitions between bands, the lowest plasmon lies at 1.76 eV, where that polarisation's ε₁ rises through zero and ε₂, with the free electrons' part, is 2.3. With such a loss a zero counts only if its width is under a fifth of its energy, and this one's width is 0.29 eV, which depends on the assumed damping. By axis, the lowest plasmons are: none under 8 eV (a zero at 0.54 eV is too damped) along a, 1.65 eV along b and 1.76 eV along c.", "Up to 8 eV, the mean ε₂ of the transitions between bands has a local peak of 16 at 3.6 eV. For light polarised along c, the ε₂ of the transitions between bands is already over 1 at 0.3 eV, the lowest energy that is looked at, so no onset is given. It is over 1 at the plasmon, so no clear window, in which it would stay under 1, opens there.", "At 633 nm, by axis, ε is 11 + 2.1i along a, 5.5 + 3.1i along b and 3.1 + 2.3i along c. Depending on the polarisation, it reflects 29% along a, 20% along b and 13% along c, a contrast of 15 points by the unrounded values.", "Between 0.5 and 5 eV, a small sphere of it in water absorbs with its most prominent peak at 1.54 eV, where its cross-section for each volume is 36 μm² per μm³ and ε is −3.9 + 2.7i for the polarisation that absorbs most. By 5 eV that cross-section has risen further, to 75. The sphere's plasmon needs ε₁ near −3.5 and a small ε₂.", "From 0.98 eV to 1.60 eV the crystal is hyperbolic: ε₁ is negative for one polarisation and positive for another, and in both larger in size than ε₂. The loss matters least at 1.20 eV, where ε is 8.8 + 5.5i along a, −12 + 4.9i along b and −14 + 4.9i along c. Its lower end is set by the positive ε₁, and just beyond it ε is 5.9 + 5.9i along a. Its upper end is set by the negative ε₁, and just beyond it ε is −2.5 + 2.6i along c."]}, "run_times": {"this_property": ["r²SCAN single point with independent-particle optics (10 atoms, 256 k-points, 158 bands, k·p interpolation between the k-points): 2.0 min on 4 vCPUs (AMD EPYC)."]}}